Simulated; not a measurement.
{"formula": "Ag2Cr2O7", "space_group": "P-1", "property": "Bader charges", "method": {"name": "r²SCAN, with Bader's analysis of the density", "program": "our DFT code", "known_error": "In our tests on over 100 crystals, our DFT code's and VASP's mean charges of an element differed by 0.01 e in the median, and by about 0.3 e at most, in perchlorates, where our DFT code's match a calculation with all the electrons."}, "notes": ["Sites are numbered by element in the order of the structure's list, and are given only where an element's atoms differ by 0.05 e or more.", "A Bader charge is not an oxidation state: in a salt it's usually smaller, and in an alloy it also counts how the atoms share the space.", "Our own script averages the atoms' charges, and gives any maximum of the density on a bond between two like atoms of a non-metal or metalloid to those atoms.", "The remaining notes are on the crystal's structure and ground state.", "The gap in r²SCAN is typically 20 to 30% too narrow, by our tests."], "structure": {"cell": {"a": 6.529, "b": 6.843, "c": 7.091, "alpha": 91.83, "beta": 112.16, "gamma": 94.39}, "sites": [["Ag", "2i", 0.2327, 0.1306, 0.4544], ["Ag", "2i", 0.2549, 0.6505, 0.181], ["Cr", "2i", 0.2555, 0.1594, 0.9809], ["Cr", "2i", 0.3, 0.6559, 0.6852], ["O", "2i", 0.0463, 0.6394, 0.6637], ["O", "2i", 0.1278, 0.3508, -0.0031], ["O", "2i", 0.1666, 0.0674, 0.7485], ["O", "2i", 0.231, 0.0016, 0.1398], ["O", "2i", 0.343, 0.7955, 0.5174], ["O", "2i", 0.3882, 0.4424, 0.6659], ["O", "2i", 0.4609, 0.7566, 0.9358]], "relaxed_in": "r²SCAN", "starting_structure": "a measured one from the Crystallography Open Database"}, "values": {"mean_charges_e": {"Ag": 0.88, "Cr": 2.17, "O": -0.87}, "charges_of_unlike_sites_e": {"O1": -0.78, "O2": -0.86, "O3": -0.84, "O4": -0.86, "O5": -0.89, "O6": -0.86, "O7": -1.0}, "mean_basin_volumes_Å3": {"Ag": 17.6, "Cr": 7.1, "O": 13.8}}, "ground_state": {"method": "r²SCAN", "program": "our DFT code", "energy_above_hull_meV_per_atom": 0, "magnetic_order": "none"}, "run_times": {"this_property": ["Our DFT code, r²SCAN single point with Bader charges (22 atoms, 150 k-points): 22 s on 16 vCPUs (AMD EPYC)."]}}